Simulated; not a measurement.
{"formula": "VWFe2", "space_group": "P4/mmm", "property": "magnetocrystalline anisotropy and orbital moments", "method": {"name": "r²SCAN with spin–orbit coupling, in the projected form, by second variation, summed by tetrahedra", "program": "dft", "known_error": "On 20 ferromagnetic metals in our tests, given their measured structures and orders, it had the measured easy direction for 16 and the anisotropy constant within a factor of two for 10, but another order can reverse its sign. r²SCAN has no unique form for spins that can tilt. On 60 random magnets with small cells, in the DFT code but with smearing, older PAW data and coarser k-meshes, the spin–orbit part in its multicollinear form, which we trust less, differed from the projected form's by a median of 21%, and had the other sign for 6. In the projected form, second variation came within 10% of self-consistent runs for 56 of the 58 of those that had both."}, "notes": ["In the calculated order, spins are opposed in all of the Fe–V pairs at 2.53 Å and in none of the Fe–Fe pairs at 2.82 Å. The real crystal's pattern can be another.", "The anisotropy field is 2K/M, the magnetic hardness is √(K/μ₀M²), and the bound on the energy product is for a coercivity as large as that field.", "With so heavy an element, second variation can be a third off a self-consistent result.", "The anisotropy is for 0 K, and includes the dipolar energy. We haven't tested the orbital moments against measurements.", "The remaining notes are on the crystal's structure and ground state.", "r²SCAN puts the magnetic metals Cr, Fe and Co too low in energy beside many of their compounds, so one that has been made can seem unstable, most of all where that element is among its competing phases.", "r²SCAN can give a metal moments that are too large, or that the real one lacks, and can choose the wrong order."], "structure": {"cell": {"a": 2.961, "c": 5.995}, "sites": [["V", "1a", 0, 0, 0], ["W", "1b", 0, 0, 0.5], ["Fe", "2h", 0.5, 0.5, 0.2355]], "relaxed_in": "r²SCAN", "starting_structure": "a calculated one from the Alexandria database"}, "values": {"anisotropy_constant_MJ_per_m3": 0.46, "anisotropy_energy_meV_per_magnetic_atom": 0.051, "easy_axis": "c", "direction_is_clear_of_the_k_point_error": true, "anisotropy_field_T": 1.7, "magnetic_hardness_parameter": 1.08, "bound_on_the_energy_product_kJ_per_m3": 99, "spin_magnetisation_T": 0.7, "orbital_moments_μB": {"spins along c": {"V": -0.012, "W": 0.074, "Fe": 0.083}, "spins along a": {"V": -0.045, "W": 0.084, "Fe": 0.087}}}, "ground_state": {"method": "r²SCAN", "program": "dft", "energy_above_hull_meV_per_atom": 198, "magnetic_order": "ferrimagnetic"}, "notes_on_the_results": {"notes": ["Spin–orbit coupling is added to the collinear state by second variation. In r²SCAN the spin moments within atomic spheres are V −1.17, W −0.08, Fe 2.45 μB. The magnetic atoms are taken to be those of V and Fe.", "The easy axis is c. Spins at right angles to it, along a, cost 0.051 meV per magnetic atom more, so K = 0.46 MJ/m³, to within about 0.21 from the k-points and how they are summed.", "In meV per magnetic atom, the energy along a less that along c is made of +0.098 from spin–orbit coupling in second variation with smearing, −0.045 from removing the smearing and −0.002 from the dipolar fields between the atoms (without a sample's shape). Half the change in each element's spin–orbit energy is V +0.061, W −0.002, Fe +0.031. That splits what two elements cause together equally between them, and would add up to the first part if second order were exact.", "Orbital moments are means over a site's atoms, projected on orthogonalised (Löwdin) atomic orbitals, in second variation, and positive where parallel to the atom's spin.", "The dipolar part is summed over the spin density of the run without spin–orbit coupling. It leaves out each atom's field on itself, taking an atom to be all the points that lie nearest to it.", "In its projected form, r²SCAN sees the spin density only along the direction that is being tested, so a tilt of the spins away from that direction has no exchange field.", "The finest k-mesh has 31,941 points. The directions' energies are summed on it by tetrahedra, which have no smearing but converge more slowly with the k-mesh. The density, the spin and orbital moments and the elements' shares have a Gaussian smearing of 0.1 eV. The PAW data and the cutoff, of 561 eV, are the defaults of the DFT code."]}, "run_times": {"this_property": ["r²SCAN single point (4 atoms, 1,183 k-points, spin-polarised): 25 s on 4 vCPUs (Intel Xeon).", "NumPy and SciPy, dipolar sum over the spin density: 3 s on 4 vCPUs (Intel Xeon).", "r²SCAN single point with force-theorem magnetic anisotropy, continued from the converged state, 2 runs (4 atoms, 1,183 k-points, spin-polarised): 3.7 min (9,464-point k-mesh for the non-self-consistent bands) and 7.8 min (31,941-point k-mesh for the non-self-consistent bands) on 4 vCPUs (Intel Xeon).", "Together these used 48 vCPU-minutes."]}}